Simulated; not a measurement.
{"formula": "BaMgBiSb", "space_group": "I4/mmm", "property": "relaxed structure and formation energy", "method": {"name": "r²SCAN+rVV10", "program": "our DFT code"}, "notes": ["A learned potential took the relaxation's first steps, and DFT finished it. No distortion of lower symmetry was looked for, except any that an order of spins or orbitals brings, so the crystal may be unstable against one.", "The hull is built from a list of measured and predicted phases of these elements, in the same method. Most of those were relaxed by a learned potential and then loosely by DFT, which in a few left the potential's cell as it was.", "Without spin–orbit coupling, which lowers free atoms of Tl, Pb, Bi and Po, the cohesive energy is too high."], "values": {"formation_energy_eV_per_atom": -0.827, "energy_above_hull_meV_per_atom": 85, "cohesive_energy_eV_per_atom": 3.17, "band_gap_eV": 0.0, "states_at_fermi_level_per_eV_per_atom": null, "unenhanced_sommerfeld_coefficient_mJ_per_K2_per_mol_of_atoms": null, "density_g_per_cm3": 6.21, "volume_Å3_per_atom": 32.94, "magnetic_order": "none", "formation_energy_with_spin_orbit_eV_per_atom": -0.814, "band_gap_with_spin_orbit_eV": 0.0, "states_at_fermi_level_with_spin_orbit_per_eV_per_atom": null, "dimensions_of_bonding": 3, "is_polar": false, "nearest_neighbours_Å": {"Mg–Bi": 2.94, "Sb–Sb": 3.25, "Ba–Sb": 3.57}, "neighbours": {"Ba": "4 Sb at 3.57 Å and 4 Bi at 3.65 Å", "Mg": "4 Bi at 2.94 Å and 4 Mg at 3.25 Å", "Bi": "4 Mg at 2.94 Å and 4 Ba at 3.65 Å", "Sb": "4 Sb at 3.25 Å and 4 Ba at 3.57 Å"}, "lowest_mixture_of_other_formulas": [{"formula": "BaMg2Sb2", "space_group": "P-3m1", "share_of_atoms": 0.625, "formation_energy_eV_per_atom": -0.958, "structure_is_from": "the Materials Project"}, {"formula": "BaBi2", "space_group": "P2_1/m", "share_of_atoms": 0.375, "formation_energy_eV_per_atom": -0.817, "structure_is_by_analogy": true}], "energy_above_that_mixture_meV_per_atom": 78}, "structure": {"cell": {"a": 4.59, "c": 25.017}, "sites": [["Ba", "4e", 0, 0, 0.1095], ["Mg", "4d", 0, 0.5, 0.25], ["Bi", "4e", 0, 0, 0.3234], ["Sb", "4c", 0, 0.5, 0]], "relaxed_in": "r²SCAN+rVV10", "before_relaxation": {"source": "a calculated one from the Open Quantum Materials Database", "space_group": "I4/mmm", "cell": {"a": 4.639, "c": 25.202}, "sites": [["Ba", "4e", 0, 0, 0.1098], ["Mg", "4d", 0, 0.5, 0.25], ["Bi", "4e", 0, 0, 0.3239], ["Sb", "4c", 0, 0.5, 0]]}}, "notes_on_the_results": {"notes": ["The values with spin–orbit coupling rest on a further run, with no atom moved. All the others leave it out. In our tests on six compounds, our DFT code and VASP differed by 0.01 eV per atom on average in the coupling's effect on the formation energy. Its states at the Fermi level have no value with spin–orbit coupling, since the further runs, on their own k-points, don't agree well enough with the ground state.", "The formation energy is relative to bcc Ba, hcp Mg, rhombohedral Bi and rhombohedral Sb.", "The crystal lies 85 meV per atom above another structure of this formula, one from OQMD in space group I4/mmm too but with its atoms arranged differently. That structure has a formation energy of −0.912 eV per atom and 33.0 Å³ per atom, and is listed with 8 atoms in its primitive cell. On its own mesh of k-points, that structure's gap is 0.1 eV in r²SCAN+rVV10 (a full calculation, which looks between those k-points, may find it up to 1 eV narrower, or closed).", "No moments survive from a start with parallel spins.", "It has no gap, as the valence and conduction bands overlap, by at least 0.22 eV.", "With spin–orbit coupling it has no gap, as the valence and conduction bands overlap by at least 0.12 eV. Without it there is none, as they overlap by at least 0.22 eV. The two overlaps come from different k-points, so a change in them needn't all be the coupling's.", "No value is given for the states at the Fermi level or the Sommerfeld coefficient, since the k-mesh may be too coarse for them."], "on_the_method": {"known_error": "On compounds with a large volume per atom in our tests, it missed measured formation enthalpies by 0.06 eV per atom and volumes by 1.7% on average. Its competing phases and elements may have used any of our builds. Put on one zero, their energies agreed within 0.13 meV per atom in nine of ten, but about one magnetic run in fifty ended in another state."}}, "run_times": {"relaxation_and_ground_state": ["The learned potential PET-MAD, first guess at the structure, which DFT may not use (8 atoms): 12 s on 4 vCPUs (AMD EPYC).", "Our DFT code, r²SCAN+rVV10 single point, 4 runs (8 atoms): from 19 s (128 k-points, light settings) to 26 s (128 k-points, spin-polarised, light settings) on 4 vCPUs (Intel Xeon), summing to 91 s.", "Our DFT code, r²SCAN+rVV10 relaxation (8 atoms, 128 k-points, 6 steps): 10 s on 16 vCPUs (Intel Xeon).", "Our DFT code, r²SCAN+rVV10 single point with band energies, 3 runs (8 atoms, 243 k-points): from 10 s (bands at 89 k-points) to 15 s (bands at 294 k-points) on 16 vCPUs (Intel Xeon), summing to 36 s.", "Our DFT code, r²SCAN+rVV10 single point with band energies (8 atoms, 243 k-points, bands at 30 k-points): 36 s on 4 vCPUs (Intel Xeon).", "Our DFT code, r²SCAN+rVV10 single point with density of states (8 atoms, 147 k-points, 1,176-point k-mesh for the density of states): 19 s on 16 vCPUs (Intel Xeon).", "Our DFT code, r²SCAN+rVV10+SOC single point with density of states (8 atoms, 147 k-points, 1,176-point k-mesh for the density of states): 3.0 min on 16 vCPUs (Intel Xeon).", "Our DFT code, r²SCAN+rVV10+SOC single point with band energies (8 atoms, 147 k-points, bands at 12 k-points): 14 s on 16 vCPUs (Intel Xeon).", "Together these used 79 vCPU-minutes."]}}